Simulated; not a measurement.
{"formula": "Si", "space_group": "Fd-3m", "property": "the gap in a hybrid that is tuned to an exact condition in this crystal", "method": {"name": "an optimally tuned hybrid, starting from the crystal as relaxed in r²SCAN", "program": "Our DFT code; Quantum ESPRESSO 7.5 and the patched development version 8.0dev_s227 for the tuning; Wannier90 4.0.3", "run_in": "an optimally tuned hybrid", "in_general": "It is a PBE-based variant of Wing et al.'s hybrid (arXiv:2012.03278). Exact exchange has a share 1/ε∞ at long range. At short range it is tuned until removing an electron from a valence Wannier function costs its level's depth. Elements beyond Ni bring spin–orbit coupling. On 16 simple solids' measured cells, ours missed measured gaps by 0.13 eV on average, 0.4 at worst, allowing for omitted zero-point motion. Quantum ESPRESSO gives the energies, Wannier90 the function, pydefect the images' term and our DFT code the bands. Our own scripts find the share and the function's level and spread, and take spin–orbit coupling and off-mesh edges from a simpler hybrid.", "caveats": ["With r²SCAN's permittivity in place of a hybrid's, this version's gaps lay 0.1 eV under the published method's on average in 16 solids, and 0.3 eV under at most."]}, "notes": ["The crystal as relaxed in r²SCAN was calculated, with no atom moved, in a hybrid based on PBE whose share of exact exchange changes smoothly with the distance between electrons, from one value to another, and is half-way at 1.3 Å. That distance, set by a range parameter of 0.2 per bohr, is held fixed. Quantum ESPRESSO and Wannier90 tuned the share, and our DFT code gave the bands."], "values": {"band_gap_by_the_optimally_tuned_hybrid_in_eV": 1.14, "excess_of_the_least_direct_gap_over_the_band_gap_by_the_optimally_tuned_hybrid_in_eV": 2.11, "tuned_share_of_exact_exchange_at_short_range_in_%": 20.2, "spread_of_the_Wannier_function_that_it's_tuned_on_in_Å²": 2.13}, "structure": {"origin_choice": 2, "cell": {"a": 5.444}, "sites": [["Si", "8a", 0.125, 0.125, 0.125]], "relaxed_in": "r²SCAN", "starting_structure": "a measured one from the Crystallography Open Database"}, "notes_on_the_results": {"notes": ["At long range the share is 8.5%, the inverse of the electronic permittivity, which by perturbation theory in r²SCAN is 11.7.", "The share at short range was tuned on a Wannier function of the topmost isolated valence bands (2 per formula unit), the one whose mean level was highest in a first trial. Its centre is 1.18 Å from Si and 1.18 Å from another Si, and its spread is 2.13 Å².", "In exact theory, taking an electron out of the highest filled level costs just that level's depth. A solid's bands are too spread out to show whether a hybrid obeys this, so it is asked of the function. In a cell of 40 atoms, with 0.19 eV added for the hole's periodic images, taking the electron out cost 0.03 eV more than the depth at a share of 19%, and 0.06 eV less than the depth at a share of 23%. A straight line through those gives the tuned share, 20.2%. An error of a tenth in the images' term would move that by 0.9 points.", "Band gap in the tuned hybrid, without spin–orbit coupling: 1.14 eV, indirect, from Γ to a point near k = (0.86, 0, 0). The least direct gap is 3.25 eV, at Γ. Here k is in the reciprocal axes of the conventional cell."]}, "run_times": {"this_calculation": ["Our DFT code, r²SCAN DFPT permittivity and Born charges with their ground state (2 atoms, 7×7×7 k-mesh, 8×8×8 k-mesh for the field's response in a reduced basis): 6 s on 4 vCPUs (Intel Xeon).", "pydefect, image-charge correction: 3 s on 4 vCPUs (AMD EPYC).", "Our DFT code, PBE-based global hybrid single point (2 atoms, 7×7×7 k-mesh): 10 s on 16 vCPUs (Intel Xeon).", "Our DFT code, PBE-based global hybrid single point with band energies (2 atoms, 7×7×7 k-mesh, bands at 3 k-points): 10 s on 16 vCPUs (Intel Xeon).", "Our DFT code, range-separated hybrid single point (2 atoms, 7×7×7 k-mesh): 8 s on 16 vCPUs (Intel Xeon)."]}}